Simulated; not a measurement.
{"material": "amorphous SiO₂/largely crystalline HfO₂ with an oxide layer of 75% P and 25% Y", "family": "dipole layers between amorphous silica and largely crystalline hafnia", "design": {"dopant": "P", "codopant": "Y", "share": 25}, "added_cations_1e14_per_cm2": {"P": 5.44, "Y": 1.81}, "method": "Learned potentials made this structure. NEP89 quenched the two films, and PET-MAD relaxed them, and then, with every mass set to 25 u, melted the middle of the stack at 5000 K, held it at 3200 K for 4.5 ps, cooled it to 1400 K in 9 ps and then to 100 K, and relaxed it. r²SCAN at 500 eV (PAW, Γ point, dipole correction) then relaxed it for up to 12 steps, towards 0.12 eV/Å. Atoms tagged 0 stayed where the potentials put them, and those tagged 2 moved as one body. The undoped stacks' and crystalline oxides' values were calculated beforehand in the DFT code, with the same PAW files. A threshold shift is the vacuum step of a blank, which is the same stack with a layer of HfO₂, less this stack's. Each film's order is measured by the strongest Bragg peak of its outermost 12 cations, which is 1 in a perfect crystal. With only that many atoms, even a glass has a sizeable peak by chance. They are mostly atoms that are held during the melt, so either film can be less ordered nearer the layer. A cell counts only if a chain of bonds to oxygen joins the silica to the hafnia. By our own rule, a bond is within 1.25 times the sum of two covalent radii, or 3.1 Å for Ag, Cd, Hg, Tl, Pb, Bi and Po. This test wasn't applied to the blank's cells, or to those of the check against measurements. In trials with P alone, no chain of bonds joined the silica to the hafnia in 3 of 16 cells. The shift of such a cell is that of two separate faces with the oxide between them, and not of a bonded gate stack.", "check_against_measurements": "This method missed its check: for six elements, differences between mean shifts were 0.32 V off, where 0.25 was allowed and predicting no change gives 0.44. That supports a large change's direction, and not its size. The other quantities are unchecked. No measured shift was compared for P. Measured with Y alone, in other stacks: −0.14 V for 0.1 nm of its oxide, and −0.22 V for 0.7 nm (Zheng et al., IEEE Transactions on Electron Devices, 2022).", "limits": "There is no silicon channel, gate metal or fixed charge, and the layer was put at the interface by hand. The potentials have no explicit long-range electrostatics. PET-MAD's energies favour large dipoles more than r²SCAN's do, so it probably exaggerates differences between layers. The slab's free faces can set its gap. The melt's height is fixed by an assumed volume for each oxide, which the added thickness mostly repeats.", "zero_of_the_shifts": "The blank only adds HfO₂ to HfO₂, which should shift nothing, yet its vacuum step lies 0.26 ± 0.05 V from that of the stack with no layer, for an unknown cause. So the zero of these shifts is unsure by about that much, and those from the blank were mostly more negative than the measured ones.", "threshold_shift_of_all_cells_V": {"mean": -0.42, "standard_error": 0.111, "cells": 114, "mean_from_the_stack_with_no_layer": -0.139}, "r2SCAN": {"vacuum_step_hafnia_less_silica_eV": -0.241, "slab_gap_eV": 4.023, "highest_filled_state_shares": {"O": 0.96, "Si": 0.0, "Hf": 0.04, "P": 0.0, "Y": 0.0}, "lowest_empty_state_shares": {"O": 0.41, "Si": 0.0, "Hf": 0.58, "P": 0.0, "Y": 0.0}, "threshold_shift_V": -1.048, "largest_force_left_eV_per_angstrom": 0.113, "dopants": {"P": {"effective_coordination_number": 3.95, "oxygen_bond_angstrom": 1.536, "share_of_its_oxygens_on_Si": 0.17, "share_of_its_oxygens_on_Hf": 0.67}, "Y": {"effective_coordination_number": 4.35, "oxygen_bond_angstrom": 2.21, "share_of_its_oxygens_on_Si": 0.5, "share_of_its_oxygens_on_Hf": 0.0}}, "strongest_Bragg_peak_of_the_outermost": {"Hf": 1.0, "Si": 0.54}, "fewest_bonds_to_cut_to_part_the_films": 7, "Si_O_Si_bridges": 44, "oxygens_on_one_Si": 8, "O_O_bonds": 0}, "structure_from_the_learned_potentials": {"cell_angstrom": [10.5, 10.5, 30.0], "elements": "O O O Si O Si Si Si Si O O O Si O O Si O O Si O Si O O Si O Si O Si O Si O O O O O Si O O Si O Si O O O O O O Si O O O O O O O Si O Si Si Si Si O Si O O O O O Si O O O O Hf O Hf Hf O O O O O O O O O Hf Hf O O O Hf O Hf O O O O Hf O Hf O O O Hf O Hf Hf O O O O Hf Hf Hf O Hf Hf O Hf O O O Hf Hf Hf O O O Hf O Hf O O O O O O O O Hf O O O O P P O O O O P P O P Y O O P Y O O O O O O O O O O", "tags": "10100111100101111100001100001000111111010101001000010001111010110101010022122122122221112121112222212211211121221221111211112212122111212111122211111111111111111111111111", "positions_angstrom": [[2.707, 5.246, 10.184], [8.64, 5.703, 7.505], [2.436, 9.888, 9.102], [5.654, 4.928, 6.695], [6.681, 10.021, 8.805], [6.328, 1.088, 9.046], [3.265, 0.817, 13.494], [3.23, 4.551, 11.518], [1.473, 4.761, 9.194], [6.353, 4.644, 8.142], [8.553, 8.902, 7.387], [2.099, 0.661, 12.281], [1.719, 0.686, 8.486], [9.468, 0.735, 11.695], [10.41, 5.197, 12.594], [10.212, 8.29, 10.837], [5.2, 1.12, 10.22], [10.492, 8.623, 12.398], [2.967, 1.622, 5.917], [2.766, 3.223, 5.606], [8.082, 9.222, 8.884], [2.188, 3.916, 7.975], [7.46, 7.726, 9.17], [1.743, 1.967, 11.333], [8.873, 7.211, 5.358], [7.969, 4.474, 8.352], [9.904, 9.843, 5.346], [2.728, 4.519, 6.56], [3.021, 2.982, 11.419], [0.227, 0.651, 5.887], [0.451, 7.987, 6.728], [4.494, 1.259, 5.424], [8.729, 3.254, 11.598], [9.385, 9.374, 9.861], [8.018, 5.067, 9.874], [2.595, 8.319, 9.381], [1.41, 1.588, 9.81], [4.777, 4.905, 12.046], [8.563, 2.838, 5.964], [4.615, 1.241, 12.784], [8.208, 5.837, 5.934], [7.691, 1.729, 9.713], [2.876, 1.287, 7.511], [7.019, 1.226, 12.156], [8.455, 3.114, 7.578], [5.592, 3.574, 5.83], [0.634, 2.693, 12.24], [9.53, 8.482, 6.174], [0.432, 0.506, 7.503], [6.58, 5.996, 5.887], [1.726, 0.815, 5.225], [1.212, 7.98, 10.21], [4.114, 5.325, 6.821], [0.811, 6.047, 8.514], [7.326, 1.817, 5.549], [7.761, 6.636, 10.294], [5.634, 9.471, 11.702], [5.614, 0.605, 11.713], [5.172, 7.974, 11.327], [1.43, 6.865, 7.262], [8.294, 1.72, 11.275], [1.761, 5.754, 6.111], [10.197, 3.939, 11.674], [0.344, 4.089, 10.132], [8.563, 4.352, 5.278], [2.727, 5.506, 12.859], [5.712, 1.647, 7.662], [3.977, 8.005, 10.221], [5.797, 2.002, 6.092], [9.192, 7.026, 10.937], [2.737, 7.598, 7.892], [9.898, 2.016, 5.583], [8.158, 3.021, 22.962], [9.632, 10.02, 24.346], [4.165, 10.011, 19.055], [9.634, 3.02, 24.346], [1.795, 8.27, 23.243], [5.532, 8.791, 16.77], [0.428, 4.768, 24.714], [2.908, 6.52, 22.959], [9.146, 5.654, 19.444], [5.629, 6.522, 22.765], [8.487, 1.271, 24.775], [3.236, 4.77, 24.773], [8.156, 6.523, 22.963], [7.136, 1.26, 21.168], [3.041, 2.892, 20.529], [0.634, 1.327, 19.194], [0.427, 8.271, 24.717], [3.672, 5.932, 17.294], [5.628, 10.02, 22.765], [8.283, 10.172, 20.716], [4.592, 1.639, 20.694], [8.064, 7.376, 19.344], [0.382, 3.019, 22.758], [5.676, 1.27, 24.722], [2.91, 3.02, 22.958], [8.488, 8.272, 24.775], [4.382, 3.019, 24.349], [3.035, 3.744, 16.365], [7.045, 1.271, 23.25], [3.235, 1.271, 24.772], [2.549, 2.273, 18.712], [1.134, 7.25, 19.226], [7.047, 4.771, 23.249], [0.949, 1.462, 16.955], [8.797, 3.697, 18.12], [3.852, 9.886, 20.941], [0.379, 10.019, 22.76], [1.865, 4.599, 21.034], [0.38, 6.521, 22.76], [8.488, 4.773, 24.774], [5.305, 6.238, 20.673], [7.043, 8.272, 23.252], [1.797, 4.768, 23.243], [7.123, 3.084, 18.872], [5.018, 7.014, 16.275], [0.636, 5.295, 19.653], [10.421, 3.351, 19.278], [4.379, 10.02, 24.35], [9.825, 8.572, 20.212], [8.349, 5.238, 16.915], [9.775, 0.828, 20.446], [6.175, 3.009, 20.591], [1.796, 1.27, 23.243], [9.632, 6.521, 24.346], [7.378, 9.762, 18.981], [5.677, 4.769, 24.719], [6.24, 6.688, 18.985], [4.38, 6.519, 24.349], [5.631, 3.019, 22.765], [3.087, 1.754, 16.715], [4.508, 4.368, 20.27], [1.942, 1.242, 21.026], [3.234, 8.27, 24.771], [7.386, 8.211, 21.108], [0.427, 1.271, 24.714], [4.989, 1.376, 17.017], [3.486, 9.783, 13.974], [2.851, 10.117, 16.384], [5.704, 10.283, 17.947], [2.907, 10.02, 22.959], [8.156, 10.021, 22.962], [5.675, 8.27, 24.724], [2.715, 1.724, 14.65], [2.466, 5.108, 16.741], [0.842, 8.632, 19.818], [3.403, 7.837, 15.378], [1.49, 4.948, 17.915], [9.684, 0.811, 15.257], [9.338, 6.817, 15.174], [2.71, 9.179, 15.218], [8.301, 6.619, 16.26], [6.411, 6.916, 11.216], [4.257, 5.904, 13.168], [0.567, 6.696, 13.969], [8.491, 7.676, 17.37], [1.855, 8.812, 20.988], [9.985, 1.677, 16.464], [0.039, 0.07, 13.38], [6.833, 4.874, 21.168], [6.898, 6.716, 15.643], [1.272, 8.943, 14.726], [9.233, 1.406, 17.809], [1.736, 5.745, 15.577], [1.055, 9.8, 18.86], [9.664, 3.158, 16.243], [4.725, 5.676, 14.548], [4.424, 8.041, 20.946], [4.444, 7.362, 12.708]]}, "structure_after_r2SCAN": {"cell_angstrom": [10.5, 10.5, 30.0], "elements": "O O O Si O Si Si Si Si O O O Si O O Si O O Si O Si O O Si O Si O Si O Si O O O O O Si O O Si O Si O O O O O O Si O O O O O O O Si O Si Si Si Si O Si O O O O O Si O O O O Hf O Hf Hf O O O O O O O O O Hf Hf O O O Hf O Hf O O O O Hf O Hf O O O Hf O Hf Hf O O O O Hf Hf Hf O Hf Hf O Hf O O O Hf Hf Hf O O O Hf O Hf O O O O O O O O Hf O O O O P P O O O O P P O P Y O O P Y O O O O O O O O O O", "tags": "10100111100101111100001100001000111111010101001000010001111010110101010022122122122221112121112222212211211121221221111211112212122111212111122211111111111111111111111111", "positions_angstrom": [[2.662, 5.176, 10.191], [8.64, 5.703, 7.505], [2.422, 9.882, 9.106], [5.654, 4.928, 6.695], [6.681, 10.021, 8.805], [6.233, 1.058, 9.074], [2.998, 0.555, 13.417], [3.141, 4.517, 11.559], [1.434, 4.733, 9.188], [6.353, 4.644, 8.142], [8.553, 8.902, 7.387], [2.007, 0.494, 12.07], [1.719, 0.686, 8.486], [9.208, 0.66, 11.712], [10.37, 5.109, 12.504], [10.193, 8.301, 10.816], [5.073, 1.006, 10.226], [10.449, 8.667, 12.358], [2.967, 1.622, 5.917], [2.766, 3.223, 5.606], [8.082, 9.222, 8.884], [2.188, 3.916, 7.975], [7.455, 7.73, 9.184], [1.691, 1.898, 11.292], [8.873, 7.211, 5.358], [7.969, 4.474, 8.352], [9.904, 9.843, 5.346], [2.728, 4.519, 6.56], [2.93, 2.941, 11.483], [0.227, 0.651, 5.887], [0.451, 7.987, 6.728], [4.494, 1.259, 5.424], [8.627, 3.234, 11.602], [9.402, 9.378, 9.823], [8.026, 5.07, 9.867], [2.579, 8.308, 9.394], [1.373, 1.621, 9.749], [4.671, 4.832, 12.139], [8.563, 2.838, 5.964], [4.416, 1.01, 12.867], [8.208, 5.837, 5.934], [7.535, 1.774, 9.755], [2.876, 1.287, 7.511], [6.79, 1.322, 12.19], [8.455, 3.114, 7.578], [5.592, 3.574, 5.83], [0.509, 2.552, 12.159], [9.53, 8.482, 6.174], [0.432, 0.506, 7.503], [6.58, 5.996, 5.887], [1.726, 0.815, 5.225], [1.186, 7.964, 10.193], [4.114, 5.325, 6.821], [0.811, 6.047, 8.514], [7.326, 1.817, 5.549], [7.738, 6.631, 10.305], [5.61, 9.404, 11.739], [5.47, 0.536, 11.754], [5.126, 7.903, 11.387], [1.43, 6.865, 7.262], [8.105, 1.725, 11.324], [1.761, 5.754, 6.111], [10.12, 3.85, 11.613], [0.272, 4.038, 10.072], [8.563, 4.352, 5.278], [2.596, 5.524, 12.821], [5.712, 1.647, 7.662], [3.924, 7.969, 10.278], [5.797, 2.002, 6.092], [9.16, 7.045, 10.959], [2.737, 7.598, 7.892], [9.898, 2.016, 5.583], [7.356, 2.805, 22.668], [8.83, 9.804, 24.052], [3.715, 9.822, 18.878], [8.832, 2.804, 24.052], [0.993, 8.054, 22.949], [5.075, 8.787, 16.566], [-0.374, 4.552, 24.42], [2.106, 6.304, 22.664], [8.425, 5.459, 19.089], [4.827, 6.306, 22.471], [7.685, 1.056, 24.481], [2.434, 4.554, 24.479], [7.354, 6.308, 22.668], [6.391, 1.029, 20.857], [2.332, 2.729, 20.307], [-0.066, 1.162, 18.927], [-0.375, 8.055, 24.423], [3.192, 5.707, 17.203], [4.826, 9.805, 22.471], [7.634, 9.984, 20.495], [3.868, 1.489, 20.432], [7.413, 7.251, 19.031], [-0.421, 2.804, 22.464], [4.874, 1.054, 24.428], [2.108, 2.805, 22.664], [7.685, 8.057, 24.481], [3.58, 2.803, 24.054], [2.478, 3.59, 16.126], [6.243, 1.056, 22.956], [2.432, 1.055, 24.478], [1.875, 2.074, 18.485], [0.394, 7.068, 18.915], [6.244, 4.555, 22.954], [0.305, 1.311, 16.692], [8.084, 3.588, 17.812], [3.158, 9.641, 20.694], [-0.423, 9.803, 22.465], [1.11, 4.41, 20.778], [-0.423, 6.305, 22.466], [7.686, 4.557, 24.48], [4.652, 6.061, 20.33], [6.241, 8.056, 22.958], [0.995, 4.553, 22.949], [6.435, 2.902, 18.587], [4.685, 6.898, 16.423], [-0.066, 5.099, 19.376], [9.715, 3.192, 18.941], [3.577, 9.804, 24.055], [9.118, 8.369, 19.978], [7.66, 5.114, 16.551], [9.046, 0.694, 20.173], [5.467, 2.812, 20.297], [0.994, 1.055, 22.948], [8.83, 6.305, 24.052], [6.846, 9.507, 18.731], [4.874, 4.554, 24.425], [5.54, 6.573, 18.484], [3.577, 6.303, 24.055], [4.829, 2.804, 22.47], [2.504, 1.631, 16.567], [3.792, 4.219, 20.002], [1.181, 1.076, 20.738], [2.432, 8.054, 24.477], [6.577, 7.92, 20.788], [-0.375, 1.055, 24.42], [4.408, 1.351, 16.879], [3.138, 9.54, 13.965], [2.441, 9.996, 16.366], [5.199, 10.248, 17.748], [2.105, 9.805, 22.665], [7.354, 9.806, 22.668], [4.873, 8.054, 24.43], [2.162, 1.407, 14.456], [1.984, 4.955, 16.612], [0.123, 8.438, 19.526], [2.989, 7.663, 15.483], [0.998, 4.733, 17.776], [9.068, 0.679, 14.993], [8.876, 6.656, 14.904], [2.337, 9.001, 15.244], [7.808, 6.532, 15.966], [6.363, 6.858, 11.197], [4.113, 5.845, 13.241], [0.236, 6.688, 13.896], [8.086, 7.509, 17.134], [1.131, 8.615, 20.693], [9.339, 1.534, 16.213], [-0.108, 0.109, 13.369], [6.123, 4.691, 20.853], [6.435, 6.855, 15.374], [0.895, 8.824, 14.756], [8.551, 1.23, 17.519], [1.251, 5.659, 15.494], [0.309, 9.62, 18.584], [9.025, 3.015, 15.989], [4.409, 5.554, 14.649], [3.667, 7.785, 20.646], [4.436, 7.281, 12.782]]}, "notes_on_the_results": {"note": "This is one small cell. Its step scatters from cell to cell by 0.6 to 1.2 V, depending on the layer, so only the mean of many is a prediction. A state's shares are as the DFT code divides it among the atoms, and another division would give other shares. In 26 of the 114 cells in the mean, cutting 3 bonds or fewer would part the two films. The other 88 have a mean shift of −0.44 ± 0.13 V."}, "run_times": ["melt and quench of 2 cells with the learned potential PET-MAD, 64 runs (170 atoms): 2,610 to 5,539 s each on 4 vCPUs (AMD EPYC, Intel Xeon).", "r²SCAN relaxation, 128 runs (170 atoms): 126 to 662 s each on 16 vCPUs (AMD EPYC, Intel Xeon).", "HSE06 single point, 3 runs (170 atoms): 481 to 887 s each on 16 vCPUs (AMD EPYC, Intel Xeon)."]}